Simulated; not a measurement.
{"formula": "SrMg2BiSb", "space_group": "P3m1", "property": "Seebeck coefficient against doping and temperature", "of": {"carriers": "holes"}, "method": {"name": "Boltzmann equation at a constant relaxation time, on HSE06's bands with spin–orbit coupling, as our own script fitted them to its levels and r²SCAN's", "program": "The DFT code and BoltzTraP2 26.3.1", "known_error": "In our tests on 16 doped crystals with gaps under 1 eV in r²SCAN, it missed 66 measured coefficients by 20 μV/K in the median, and nine in ten by under 70."}, "notes": ["BoltzTraP2 interpolated the bands from 487 k-points that symmetry leaves distinct, and misses further points near the edges by about 1 meV.", "Each mass is that of one parabolic band with as many holes and the same conductivity or Seebeck coefficient. Those are of the holes alone, and count the undoped crystal's own among them.", "The values without an axis are for grains of all orientations side by side.", "While one sign of carrier conducts, the coefficient depends on how the relaxation time changes with energy, and not on its length. The second set of values has scattering in proportion to the density of states, which in doped crystals missed measurements by more, nearly always falling short, and sometimes had the wrong sign.", "Doping only moves the Fermi level in the static crystal's bands, which is crude at 10²¹ per cm³. Phonon drag and polarons are left out, and whether the crystal can be so doped or so heated isn't calculated.", "The remaining notes are on the crystal's structure and ground state.", "Without spin–orbit coupling, the gap in r²SCAN+rVV10 of a compound of Pb, Bi or Po can be far wider than the real one, as it is in PbTe and Bi₂Te₃.", "With spin–orbit coupling a gap in r²SCAN+rVV10 is usually too narrow, so it needn't be nearer the real one than the gap without."], "caution": "Some of these results are doubtful; see the notes after them.", "values": {"net_doping_per_cm3": [1e+18, 1e+19, 1e+20, 1e+21], "seebeck_coefficient_microvolt_per_K": {"300 K": [337, 174, 72, null], "600 K": [474, 285, 130, null], "900 K": [424, 350, 176, null]}, "seebeck_coefficient_with_scattering_by_density_of_states_microvolt_per_K": {"300 K": [242, 85, 37, null], "600 K": [368, 186, 71, null], "900 K": [414, 255, 104, null]}, "seebeck_coefficient_by_axis_microvolt_per_K": {"a": {"300 K": [327, 164, 70, null], "600 K": [463, 276, 127, null], "900 K": [392, 343, 173, null]}, "c": {"300 K": [391, 218, 79, null], "600 K": [509, 315, 138, null], "900 K": [522, 368, 181, null]}}, "conductivity_over_relaxation_time_1e18_per_ohm_m_s": {"300 K": [0.098, 0.86, 7.0, null], "600 K": [0.078, 0.76, 6.8, null], "900 K": [0.083, 0.69, 6.4, null]}, "conductivity_over_relaxation_time_by_axis_1e18_per_ohm_m_s": {"a": {"300 K": [0.12, 1.0, 7.6, null], "600 K": [0.091, 0.86, 7.3, null], "900 K": [0.094, 0.77, 6.9, null]}, "c": {"300 K": [0.047, 0.5, 6.0, null], "600 K": [0.054, 0.55, 5.8, null], "900 K": [0.061, 0.55, 5.5, null]}}, "undoped_seebeck_coefficient_microvolt_per_K": {"600 K": -104, "900 K": -105}, "undoped_seebeck_coefficient_with_scattering_by_density_of_states_microvolt_per_K": {"600 K": 489, "900 K": 288}, "undoped_seebeck_coefficient_by_axis_microvolt_per_K": {"a": {"600 K": -193, "900 K": -184}, "c": {"600 K": 409, "900 K": 303}}, "undoped_conductivity_over_relaxation_time_1e18_per_ohm_m_s": {"600 K": 0.0015, "900 K": 0.046}, "undoped_conductivity_over_relaxation_time_by_axis_1e18_per_ohm_m_s": {"a": {"600 K": 0.0019, "900 K": 0.057}, "c": {"600 K": 0.00066, "900 K": 0.022}}, "undoped_carriers_of_each_sign_per_cm3": {"600 K": 9000000000000000.0, "900 K": 3e+17}, "fermi_level_below_the_valence_band_top_eV": {"300 K": [-0.03, 0.04, 0.18, null], "600 K": [-0.14, -0.01, 0.16, null], "900 K": [-0.27, -0.09, 0.13, null]}, "conductivity_mass_in_electron_masses": {"300 K": [0.29, 0.33, 0.4, null], "600 K": [0.36, 0.37, 0.42, null], "900 K": [0.4, 0.41, 0.44, null]}, "seebeck_mass_in_electron_masses": {"300 K": [0.29, 0.35, 0.54, null], "600 K": [0.43, 0.45, 0.54, null], "900 K": [0.5, 0.51, 0.56, null]}, "highest_power_factor_over_relaxation_time_1e10_W_per_m_K2_s": {"300 K": 3.8, "600 K": 12, "900 K": 21}, "doping_at_that_power_factor_per_cm3": {"300 K": 7e+19, "600 K": 1e+20, "900 K": 2e+20}, "seebeck_coefficient_at_that_power_factor_microvolt_per_K": {"300 K": 90, "600 K": 120, "900 K": 132}, "with_a_coefficient_of_at_least_100_microvolt_per_K": {"highest_power_factor_over_relaxation_time_1e10_W_per_m_K2_s": {"300 K": 3.8}, "doping_at_that_power_factor_per_cm3": {"300 K": 5e+19}, "seebeck_coefficient_at_that_power_factor_microvolt_per_K": {"300 K": 101}}, "gap_of_these_bands_eV": 0.86}, "structure": {"cell": {"a": 4.753, "c": 7.875}, "sites": [["Sr", "1a", 0, 0, 0], ["Mg", "1b", "1/3", "2/3", 0.3668], ["Mg", "1c", "2/3", "1/3", 0.6203], ["Bi", "1b", "1/3", "2/3", 0.743], ["Sb", "1c", "2/3", "1/3", 0.2532]], "relaxed_in": "r²SCAN+rVV10", "starting_structure": "a calculated one from the Open Quantum Materials Database"}, "ground_state": {"method": "r²SCAN+rVV10", "program": "dft", "energy_above_hull_meV_per_atom": 2, "magnetic_order": "none"}, "notes_on_the_results": {"notes": ["The bands are r²SCAN's, corrected by a fit to HSE06's own levels at 50 k-points. Near the edges the fit misses a point that is left out of it by about 2 meV, on average.", "The bands have a gap of 0.86 eV, against a gap of 0.77 eV in r²SCAN with spin–orbit coupling.", "Within 0.3 eV of their top, the valence bands have maxima at Γ (one valley) and at Γ (one valley, 0.09 eV lower).", "The undoped crystal's own electrons and holes change the coefficient by 10 μV/K or more up to 10¹⁸ per cm³ at 900 K, and the second set's often at heavier doping and lower temperature too. Those values hang on the gap, and on giving electrons and holes the same relaxation time.", "The undoped values hang on the gap, and the coefficient above all on the assumption that electrons and holes have the same relaxation time. At 600 and 900 K the two sets disagree even in its sign, so the bands alone don't settle it. At 600 K they hold only for a perfect crystal, since a real one's defects can outnumber so few carriers. At 300 K the gap is too wide for the sums to give them.", "A null Seebeck coefficient at one doping is where the Fermi level would lie over 0.5 eV beyond the gap, which wasn't calculated.", "The highest power factor is sought among the dopings of 10¹⁷ to 10²¹ per cm³ that give the coefficient the carriers' own sign, and leave the Fermi level within 0.5 eV of the gap. At 300 K its coefficient is under 100 μV/K in size, so the carriers' own conduction of heat would leave a poor thermoelectric."]}, "run_times": {"this_property": ["r²SCAN single point, 2 runs (5 atoms): 7 s (75 k-points) and 11 s (288 k-points) on 4 vCPUs (AMD EPYC).", "r²SCAN single point with band energies, 2 runs (5 atoms, 75 k-points): 10 s (bands at 25 k-points) and 15 s (bands at 68 k-points) on 4 vCPUs (AMD EPYC).", "r²SCAN+SOC single point with band energies, 4 runs (5 atoms, 75 k-points): from 8 s (bands at 38 k-points) to 24 s (bands at 153 k-points) on 16 vCPUs (AMD EPYC), summing to 75 s.", "r²SCAN+SOC single point with band energies, 3 runs (5 atoms, 75 k-points): from 12 s (bands at 4 k-points) to 17 s (bands at 18 k-points) on 4 vCPUs (AMD EPYC), summing to 42 s.", "Gaussian-process model of a hybrid's correction to the bands, 3 runs: 2 s each on 4 vCPUs (AMD EPYC), summing to 6 s.", "HSE06+SOC single point with band energies, 2 runs (5 atoms, 48 k-points, light settings): 2.2 min (bands at 18 k-points) and 2.6 min (bands at 23 k-points) on 16 vCPUs (AMD EPYC).", "BoltzTraP2, band interpolation and Boltzmann transport (5 atoms, 8 bands, 487 irreducible k-points): 28 s on 4 vCPUs (AMD EPYC).", "BoltzTraP2, band interpolation and search for valleys (5 atoms, 8 bands, 487 irreducible k-points): 24 s on 4 vCPUs (AMD EPYC).", "Together these used 1.8 vCPU-hours."]}}